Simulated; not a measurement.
{"formula": "Ba2Ir3AuSn4", "space_group": "P-4m2", "property": "orbital make-up of the electronic states", "method": {"name": "r²SCAN, with Löwdin's projections of the states", "program": "our DFT code", "known_error": "In our tests on 61 crystals, our DFT code and VASP agreed within 0.05 eV on a centre and 1 point on a share nine times in ten, but another choice of orbitals often changes a share by 10 to 60% of itself, and typically moves a centre by 0.1 eV, or by 0.3 for an early metal's d and 0.7 for a metal's p."}, "notes": ["Our DFT code projects the states on free atoms' orbitals, made orthogonal by Löwdin's method, and our own script averages over energy, so counts and shares are approximate.", "A shell's centre is the mean energy of the middle 80% of its filled states, over all its element's atoms, and its marks are the means around their 10% and 90% points. Its count includes its share of the bonds, so a formally empty shell has one too.", "Energies are from the Fermi level, and states are counted down to −12 eV, or −17 for Ba 5p, Sn 5s and Sn 5p. A shell may have gaps between its marks, so its centre is a mean and needn't be a level. Weight in a distant band can pull a mark far out, and the centre too.", "Densities of states are of both spins, and are converged to about 5%, except beside narrow peaks and in dips. Those at the Fermi level are averaged over about 0.1 eV, so beside a steep edge they take in its tail.", "The rest of the states lies in shells that aren't named, such as most elements' outer s, or in no orbital, as between the atoms. Most metals' empty p shells aren't projected on, so their neighbours' counts and shares take in part of that weight.", "The empty d shell of Ba is projected on for the shares, and not for the counts.", "The d shell of Ba is wide enough to take in part of the neighbours' states, so its weight at the Fermi level can be too high."], "values": {"filled_shells": {"Ba 5p": {"electrons_per_atom": 6.0, "centre_eV": -13.31, "lower_mark_eV": -13.4, "upper_mark_eV": -12.3}, "Ir 5d": {"electrons_per_atom": 8.3, "centre_eV": -2.17, "lower_mark_eV": -3.9, "upper_mark_eV": -0.8}, "Au 5d": {"electrons_per_atom": 9.7, "centre_eV": -5.09, "lower_mark_eV": -5.9, "upper_mark_eV": -3.6}, "Sn 5s": {"electrons_per_atom": 1.5, "centre_eV": -7.65, "lower_mark_eV": -9.3, "upper_mark_eV": -2.7}, "Sn 5p": {"electrons_per_atom": 2.8, "centre_eV": -3.15, "lower_mark_eV": -6.6, "upper_mark_eV": -0.5}}, "states_at_the_fermi_level_per_eV_per_atom": 0.66, "mean_states_per_eV_per_atom_in_ranges_from_the_fermi_level": {"−1.5 to 0 eV": 0.65, "−0.3 to 0 eV": 0.69, "0 to 0.3 eV": 0.62, "0 to 1.5 eV": 0.47}, "shares_at_the_fermi_level_percent": {"Ir 5d": 37, "Sn 5p": 32, "Ba 5d": 17, "Sn 5s": 4, "Au 5d": 2, "the rest": 8}, "states_at_the_fermi_level_per_eV_per_atom_of_its_element": {"Ba 5d": 0.57, "Ir 5d": 0.81, "Au 5d": 0.12, "Sn 5s": 0.061, "Sn 5p": 0.53}}, "structure": {"cell": {"a": 4.756, "c": 10.636}, "sites": [["Ba", "2g", 0, 0.5, 0.2464], ["Ir", "1a", 0, 0, 0], ["Ir", "2g", 0, 0.5, 0.6223], ["Au", "1b", 0.5, 0.5, 0], ["Sn", "1c", 0.5, 0.5, 0.5], ["Sn", "1d", 0, 0, 0.5], ["Sn", "2g", 0, 0.5, 0.8724]], "relaxed_in": "r²SCAN", "starting_structure": "a calculated one from the Alexandria database"}, "ground_state": {"method": "r²SCAN", "program": "our DFT code", "energy_above_hull_meV_per_atom": 73, "magnetic_order": "none"}, "notes_on_the_results": {"notes": ["Within 1.5 eV of the Fermi level the density of states, per eV and atom and averaged over about 0.1 eV, is highest (0.93) at the lower end of that range. Within 1.5 eV of the Fermi level it is lowest (0.36) at the upper end of that range.", "These states are calculated without spin–orbit coupling, which would split Au 5d, Ba 5p, Ir 5d and Sn 5p."]}, "run_times": {"this_property": ["Our DFT code, r²SCAN single point with density of states, 2 runs (10 atoms, 256 k-points, 1,372-point k-mesh for the density of states): 40 to 46 s each on 16 vCPUs (AMD EPYC).", "Of these, the runs added for the analysis of the shells (methods run: r²SCAN) used 12 vCPU-minutes.", "Of these, the runs added for the analysis of the Fermi level (methods run: r²SCAN) used 11 vCPU-minutes.", "A calculation may also rest on runs that weren't added for it."]}}